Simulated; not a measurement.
{"formula": "La2NiPtO6", "space_group": "P2_1/c", "property": "phonon spectrum", "method": {"name": "harmonic phonons by finite displacements in r²SCAN+U", "program": "The DFT code for the forces and phonopy 4.13 for the interpolation, with our own scripts for the force constants and sums", "known_error": "In our tests of r²SCAN on magnetic insulators, mostly with a U, the highest optical frequency at Γ, without any longitudinal shift, was typically 1% from the measured one and at worst 35% (17 crystals), and the entropy, which lacks the spins' part, up to 22% too low (4)."}, "notes": ["The force constants are from frozen waves at 8 distinct wavevectors, on a superlattice that is at least 11 Å across.", "The LO–TO splitting is from Born charges and ε∞ found by perturbation theory with PBEsol+U, on the crystal as relaxed in PBEsol+U, with a U of 6.2 eV on Ni, so the longitudinal modes and the highest frequency are less sure than the rest.", "The sums over the modes are given whether or not the crystal survives to each temperature, and leave out anharmonicity, thermal expansion and the spins' part.", "An instability between the calculated wavevectors could be missed, as could a weak one to a uniform strain.", "The Debye temperature is that of a Debye spectrum with the same mean frequency, and can lie far from the usual one, which rests on the sound waves.", "The dispersion's lines are in the reciprocal axes of the conventional cell, and run from Γ up to the wave that doubles the primitive cell. A point with * is interpolated, which is least sure for the lowest branches, and can make a real mode imaginary. At ζ = 0 the longitudinal modes have their shift for that direction.", "Wavevectors q are in the reciprocal axes of the conventional cell.", "The values leave out spin–orbit coupling.", "The remaining notes are on the crystal's structure and ground state.", "In our tests on oxides of divalent Mn or Ni, the gap in r²SCAN with a U was mostly too narrow, by up to 1.8 eV.", "With spin–orbit coupling a gap in r²SCAN+U is usually too narrow, so it needn't be nearer the real one than the gap without.", "r²SCAN+U can choose the wrong magnetic order, or give one to a crystal that really has none."], "caution": "The crystal's structure or ground state is in some doubt; see the notes after the results.", "structure": {"cell": {"a": 5.572, "b": 5.669, "c": 9.666, "beta": 125.1}, "sites": [["La", "4e", 0.2387, 0.0488, 0.7495], ["Ni", "2a", 0, 0, 0], ["Pt", "2d", 0.5, 0, 0.5], ["O", "4e", 0.1616, 0.2046, 0.4539], ["O", "4e", 0.2508, 0.7092, 0.4533], ["O", "4e", 0.3386, 0.02, 0.2516]], "relaxed_in": "r²SCAN+U (U = 2.4 eV on Ni)", "starting_structure": "a calculated one from the Open Quantum Materials Database"}, "values": {"has_imaginary_modes": false, "highest_frequency_cm-1": 650, "optical_frequencies_at_gamma_cm-1": [79, 88, 95, 117, 119, 132, 134, 136, 137, 139, 144, 147, 154, 154, 158, 182, 199, 212, 213, 225, 230, 233, 238, 239, 248, 258, 266, 278, 279, 281, 313, 320, 328, 328, 359, 380, 384, 390, 393, 407, 409, 416, 452, 453, 454, 540, 541, 555, 556, 557, 576, 580, 580, 587, 613, 633, 635], "frequencies_at_zone_boundary_cm-1": {"q = (0, 0, 1/2)": [54, 54, 58, 58, 107, 107, 112, 112, 124, 124, 131, 131, 140, 140, 144, 144, 179, 179, 193, 193, 212, 212, 219, 219, 236, 236, 244, 244, 266, 266, 279, 279, 305, 305, 324, 324, 344, 344, 383, 383, 391, 391, 410, 410, 450, 450, 455, 455, 541, 541, 555, 555, 580, 580, 585, 585, 626, 626, 639, 639], "q = (1/2, 1/2, 1/2)": [64, 64, 78, 78, 95, 95, 106, 106, 115, 115, 133, 133, 141, 141, 145, 145, 154, 154, 196, 196, 208, 208, 208, 208, 227, 227, 244, 244, 284, 284, 289, 289, 312, 312, 336, 336, 340, 340, 374, 374, 405, 405, 413, 413, 452, 452, 454, 454, 548, 548, 557, 557, 572, 572, 585, 585, 610, 610, 634, 634], "q = (1/2, 1/2, 0)": [68, 68, 75, 75, 95, 95, 98, 98, 120, 120, 124, 124, 144, 144, 147, 147, 174, 174, 193, 193, 198, 198, 221, 221, 224, 224, 235, 235, 283, 283, 299, 299, 304, 304, 322, 322, 356, 356, 370, 370, 402, 402, 409, 409, 446, 446, 460, 460, 548, 548, 561, 561, 563, 563, 594, 594, 622, 622, 633, 633], "q = (1/2, 0, 1/2)": [72, 72, 79, 79, 95, 95, 116, 116, 119, 119, 135, 135, 140, 140, 155, 155, 161, 161, 190, 190, 208, 208, 215, 215, 227, 227, 245, 245, 260, 260, 272, 272, 313, 313, 331, 331, 339, 339, 378, 378, 391, 391, 408, 408, 455, 455, 472, 472, 524, 524, 563, 563, 586, 586, 594, 594, 622, 622, 642, 642], "q = (0, 1/2, 0)": [76, 76, 78, 78, 97, 97, 106, 106, 122, 122, 126, 126, 131, 131, 156, 156, 163, 163, 193, 193, 213, 213, 219, 219, 226, 226, 253, 253, 263, 263, 286, 286, 301, 301, 328, 328, 363, 363, 384, 384, 400, 400, 410, 410, 434, 434, 461, 461, 526, 526, 562, 562, 579, 579, 597, 597, 621, 621, 642, 642], "q = (0, 1/2, 1/2)": [77, 77, 79, 79, 88, 88, 99, 99, 126, 126, 127, 127, 148, 148, 165, 165, 168, 168, 186, 186, 202, 202, 217, 217, 226, 226, 254, 254, 258, 258, 296, 296, 306, 306, 329, 329, 357, 357, 385, 385, 388, 388, 410, 410, 452, 452, 456, 456, 525, 525, 527, 527, 594, 594, 604, 604, 626, 626, 649, 649], "q = (1/2, 0, 0)": [79, 85, 86, 92, 96, 99, 105, 110, 117, 119, 120, 123, 150, 152, 160, 165, 168, 169, 182, 184, 198, 207, 209, 214, 225, 226, 248, 248, 259, 261, 273, 288, 291, 304, 326, 335, 342, 346, 378, 380, 387, 387, 406, 410, 461, 465, 470, 476, 522, 525, 535, 538, 592, 592, 602, 603, 626, 629, 647, 650]}, "dispersion_cm-1": {"(ζ, 0, 0)": {"ζ = 0": [0, 0, 0, 79, 88, 95, 117, 120, 132, 136, 136, 138, 139, 147, 154, 155, 158, 172, 182, 199, 212, 213, 226, 233, 238, 239, 241, 249, 258, 266, 278, 281, 296, 313, 320, 328, 329, 359, 380, 384, 390, 393, 407, 410, 448, 453, 454, 467, 540, 541, 556, 557, 576, 580, 580, 587, 613, 626, 633, 635], "ζ = 1/4*": [55, 56, 70, 84, 96, 98, 109, 118, 124, 128, 130, 135, 139, 145, 147, 152, 156, 174, 188, 190, 205, 215, 220, 226, 228, 236, 241, 248, 258, 270, 272, 283, 297, 305, 327, 328, 335, 349, 382, 385, 393, 396, 399, 407, 451, 456, 463, 474, 527, 532, 546, 556, 580, 589, 590, 594, 620, 626, 640, 644], "ζ = 1/2": [79, 85, 86, 92, 96, 99, 105, 110, 117, 119, 120, 123, 150, 152, 160, 165, 168, 169, 182, 184, 198, 207, 209, 214, 225, 226, 248, 248, 259, 261, 273, 288, 291, 304, 326, 335, 342, 346, 378, 380, 387, 387, 406, 410, 461, 465, 470, 476, 522, 525, 535, 538, 592, 592, 602, 603, 626, 629, 647, 650]}, "(0, ζ, 0)": {"ζ = 0": [0, 0, 0, 79, 88, 95, 119, 120, 134, 136, 136, 137, 139, 144, 154, 154, 158, 169, 182, 199, 212, 215, 225, 230, 238, 239, 243, 248, 258, 266, 278, 279, 281, 313, 328, 328, 359, 374, 380, 384, 390, 394, 408, 409, 416, 452, 453, 460, 540, 555, 556, 557, 573, 580, 580, 587, 613, 627, 633, 635], "ζ = 1/4*": [40, 45, 61, 83, 92, 101, 112, 114, 126, 129, 135, 136, 137, 142, 148, 152, 157, 160, 191, 198, 209, 214, 226, 227, 228, 233, 248, 249, 262, 272, 275, 283, 295, 308, 319, 330, 360, 373, 380, 388, 394, 404, 407, 409, 415, 448, 457, 461, 536, 537, 555, 559, 569, 584, 590, 596, 615, 625, 637, 641], "ζ = 1/2": [76, 76, 78, 78, 97, 97, 106, 106, 122, 122, 126, 126, 131, 131, 156, 156, 163, 163, 193, 193, 213, 213, 219, 219, 226, 226, 253, 253, 263, 263, 286, 286, 301, 301, 328, 328, 363, 363, 384, 384, 400, 400, 410, 410, 434, 434, 461, 461, 526, 526, 562, 562, 579, 579, 597, 597, 621, 621, 642, 642]}, "(0, 0, ζ)": {"ζ = 0": [0, 0, 0, 79, 88, 95, 117, 120, 132, 135, 136, 139, 141, 147, 154, 155, 158, 172, 182, 199, 212, 213, 226, 233, 234, 238, 239, 255, 258, 266, 278, 281, 302, 313, 320, 328, 329, 359, 380, 384, 390, 393, 407, 416, 442, 453, 454, 454, 540, 541, 555, 556, 576, 580, 580, 587, 613, 631, 633, 635], "ζ = 1/4*": [28, 30, 60, 75, 80, 97, 117, 121, 128, 132, 134, 139, 139, 142, 148, 151, 168, 177, 185, 197, 210, 213, 222, 232, 236, 236, 239, 251, 259, 270, 277, 280, 300, 315, 319, 326, 336, 353, 380, 386, 387, 393, 408, 413, 446, 452, 454, 455, 540, 541, 555, 556, 579, 580, 582, 587, 618, 629, 635, 639], "ζ = 1/2": [54, 54, 58, 58, 107, 107, 112, 112, 124, 124, 131, 131, 140, 140, 144, 144, 179, 179, 193, 193, 212, 212, 219, 219, 236, 236, 244, 244, 266, 266, 279, 279, 305, 305, 324, 324, 344, 344, 383, 383, 391, 391, 410, 410, 450, 450, 455, 455, 541, 541, 555, 555, 580, 580, 585, 585, 626, 626, 639, 639]}}, "density_of_states": {"bin_width_cm-1": 40, "percent_of_modes": [0, 5, 10, 13, 6, 11, 7, 6, 6, 6, 4, 7, 0, 6, 6, 5, 2]}, "mean_frequency_cm-1": 310, "mean_frequency_by_element_cm-1": {"La": 132, "Ni": 221, "Pt": 192, "O": 404}, "debye_temperature_of_the_mean_frequency_K": 594, "widest_gap_cm-1": 46, "branch_groups": [{"branches": 48, "range_cm-1": [0, 476], "kinetic_energy_percent": {"O": 51, "La": 25, "Ni": 12, "Pt": 11}}, {"branches": 12, "range_cm-1": [522, 650], "kinetic_energy_percent": {"O": 95}}], "zero_point_energy_meV_per_atom": 57.6, "vibrational_free_energy_meV_per_atom": {"50 K": 57, "100 K": 55, "200 K": 44, "298 K": 25, "600 K": -71, "1000 K": -256}, "vibrational_entropy_J_per_K_mol_atoms": {"50 K": 1.7, "100 K": 6.0, "200 K": 15.0, "298 K": 22.4, "600 K": 37.9, "1000 K": 50.1}, "isochoric_heat_capacity_J_per_K_mol_atoms": {"50 K": 3.7, "100 K": 9.3, "200 K": 16.6, "298 K": 20.2, "600 K": 23.5, "1000 K": 24.4}, "isochoric_specific_heat_at_298_K_J_per_g_K": 0.322, "mean_on_site_force_constant_N_per_m": {"La": 180, "Ni": 187, "Pt": 634, "O": 175}, "rms_displacement_along_one_axis_at_298_K_Å": {"La": 0.074, "Ni": 0.067, "Pt": 0.054, "O": 0.085}, "rms_displacement_along_one_axis_at_0_K_Å": {"La": 0.033, "Ni": 0.039, "Pt": 0.025, "O": 0.057}, "rms_displacement_by_axis_at_298_K_Å": {"La": {"a": 0.074, "b": 0.075, "c": 0.072}, "Ni": {"a": 0.068, "b": 0.068, "c": 0.065}, "Pt": {"a": 0.055, "b": 0.054, "c": 0.053}, "O": {"a": 0.083, "b": 0.088, "c": 0.083}}}, "ground_state": {"method": "r²SCAN+U", "program": "dft", "energy_above_hull_meV_per_atom": 0, "magnetic_order": "antiferromagnetic"}, "notes_on_the_results": {"notes": ["The optical frequencies at Γ are without the shift of the longitudinal modes, which takes none above the highest.", "The zone's boundary is listed only where a wave doubles the cell. The softest mode there has 52% of its kinetic energy on La, 27% on Pt and 14% on O, and moves the atoms mostly along a. La moves furthest.", "The forces are those of its calculated antiferromagnetic order at 0 K.", "The remaining notes are on the crystal's structure and ground state.", "The ground state's band edges weren't searched for again with spin–orbit coupling, so its gap with that may be too wide."]}, "run_times": {"this_property": ["r²SCAN+U single point, 146 runs (spin-polarised): from 75 s (40 atoms, 64 k-points) to 9.4 min (80 atoms, 32 k-points) on 16 vCPUs, summing to 12 h.", "PBEsol+U single point (40 atoms, 16 k-points, spin-polarised): 50 s on 4 vCPUs (AMD EPYC).", "PBEsol+U single point (40 atoms, 80 k-points, spin-polarised): 36 s on 16 vCPUs (AMD EPYC).", "PBEsol+U relaxation (40 atoms, 16 k-points, spin-polarised, 5 steps): 29 s on 16 vCPUs (Intel Xeon).", "PBEsol+U single point with band energies, 3 runs (40 atoms, 80 k-points, spin-polarised): from 40 s (bands at 17 k-points) to 76 s (bands at 38 k-points) on 16 vCPUs, summing to 3.0 min.", "PBEsol+U DFPT permittivity and Born charges with their ground state (40 atoms, 32 k-points, 128-point k-mesh for the field's response in a reduced basis, spin-polarised): 13 min on 32 vCPUs (AMD EPYC).", "phonopy, phonon spectrum and thermal properties from given force constants (20 atoms): 5 s on 4 vCPUs (AMD EPYC).", "phonopy, phonon density of states from given force constants (20 atoms): 3 s on 4 vCPUs (AMD EPYC).", "phonopy, phonon dispersion from given force constants (20 atoms): 1 s on 4 vCPUs (AMD EPYC).", "Together these used 199 vCPU-hours."]}}